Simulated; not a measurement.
{"formula": "SrP2O6", "space_group": "P2_1/c", "property": "Bader charges", "method": {"name": "r²SCAN, with Bader's analysis of the density", "program": "our DFT code", "known_error": "In our tests on over 100 crystals, our DFT code's and VASP's mean charges of an element differed by 0.01 e in the median, and by about 0.3 e at most, in perchlorates, where our DFT code's match a calculation with all the electrons."}, "notes": ["Sites are numbered by element in the order of the structure's list, and are given only where an element's atoms differ by 0.05 e or more.", "A Bader charge is not an oxidation state: in a salt it's usually smaller, and in an alloy it also counts how the atoms share the space.", "Our own script averages the atoms' charges, and gives any maximum of the density on a bond between two like atoms of a non-metal or metalloid to those atoms.", "The remaining notes are on the crystal's structure and ground state.", "The gap in r²SCAN is typically 20 to 30% too narrow, by our tests."], "values": {"mean_charges_e": {"Sr": 1.72, "P": 3.88, "O": -1.58}, "charges_of_unlike_sites_e": {"O1": -1.57, "O2": -1.61, "O3": -1.57, "O4": -1.56, "O5": -1.57, "O6": -1.61, "O7": -1.57, "O8": -1.61, "O9": -1.56, "O10": -1.56, "O11": -1.56, "O12": -1.62}, "mean_basin_volumes_Å3": {"Sr": 17.2, "P": 2.9, "O": 16.6}}, "structure": {"cell": {"a": 7.207, "b": 7.958, "c": 17.441, "beta": 90.61}, "sites": [["Sr", "4e", 0.017, 0.159, 0.3259], ["Sr", "4e", 0.482, 0.6155, 0.1035], ["P", "4e", 0.1381, 0.1965, 0.54], ["P", "4e", 0.2287, 0.0154, 0.1427], ["P", "4e", 0.2584, 0.711, 0.9101], ["P", "4e", 0.3715, 0.5139, 0.3065], ["O", "4e", 0.0685, 0.0573, 0.1921], ["O", "4e", 0.077, 0.7437, 0.9587], ["O", "4e", 0.1759, 0.0546, 0.5939], ["O", "4e", 0.1894, 0.1782, 0.4579], ["O", "4e", 0.229, 0.5928, 0.8444], ["O", "4e", 0.2367, 0.1348, 0.0693], ["O", "4e", 0.2406, 0.6611, 0.6141], ["O", "4e", 0.2938, 0.6017, 0.3819], ["O", "4e", 0.3025, 0.5933, 0.2346], ["O", "4e", 0.3407, 0.1698, 0.818], ["O", "4e", 0.4119, 0.6613, 0.9638], ["O", "4e", 0.4129, 0.0638, 0.189]], "relaxed_in": "r²SCAN", "starting_structure": "a measured one from the Crystallography Open Database"}, "ground_state": {"method": "r²SCAN", "program": "our DFT code", "energy_above_hull_meV_per_atom": 0, "magnetic_order": "none"}, "run_times": {"this_property": ["Our DFT code, r²SCAN single point with Bader charges (72 atoms, 40 k-points): 38 s on 16 vCPUs (AMD EPYC)."]}}